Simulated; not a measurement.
{"formula": "Ba5Bi2OS", "space_group": "P4/mmm", "property": "band gap under pressure", "method": {"name": "r²SCAN+rVV10, from cells of slightly less and more volume with the shape and atoms relaxed, at 0 K", "program": "dft", "known_error": "In our tests of r²SCAN on nine mostly stiff crystals without moments, the gap's dE/d ln V was on average 1.0 eV from the measured one and its dE/dP 7 meV per GPa, though a soft crystal's error per GPa can be many times that."}, "notes": ["The remaining notes are on the crystal's structure and ground state.", "The ground state's two gaps alone don't show whether spin–orbit coupling has inverted the bands.", "Without spin–orbit coupling, the gap in r²SCAN+rVV10 of a compound of Pb, Bi or Po can be far wider than the real one, as it is in PbTe and Bi₂Te₃.", "With spin–orbit coupling a gap in r²SCAN+rVV10 is usually too narrow, unless the bands are inverted, so it needn't be nearer the real one than the gap without."], "caution": "Some of these results are doubtful; see the notes after them.", "structure": {"cell": {"a": 5.168, "c": 12.419}, "sites": [["Ba", "1a", 0, 0, 0], ["Ba", "2e", 0, 0.5, 0.5], ["Ba", "2h", 0.5, 0.5, 0.2436], ["Bi", "2g", 0, 0, 0.2889], ["O", "1d", 0.5, 0.5, 0.5], ["S", "1c", 0.5, 0.5, 0]], "relaxed_in": "r²SCAN+rVV10", "starting_structure": "a calculated one from the Alexandria database"}, "values": {"gap_slope_with_pressure_meV_per_GPa": -47.2, "gap_slope_with_log_volume_eV": 1.76, "least_direct_gap_slope_with_log_volume_eV": 1.76, "hydrostatic_bulk_modulus_GPa": 37.4}, "ground_state": {"method": "r²SCAN+rVV10", "program": "dft", "energy_above_hull_meV_per_atom": 73, "band_gap_eV": 0.76, "band_gap_with_spin_orbit_eV": 0.24, "magnetic_order": "none"}, "notes_on_the_results": {"notes": ["With 2% less and more volume (steps of 0.02 in ln V), and the shape and atoms relaxed, the pressure changes by +0.78 and −0.72 GPa, which is a bulk modulus of 37.4 GPa. Each 1% of volume changes a by 0.34% and c by 0.32%.", "The r²SCAN+rVV10 gap changes by −36 meV when squeezed and by +34 meV when stretched, so dE/d ln V is 1.76 eV and dE/dP is −47.2 meV per GPa.", "The gap stays direct, so the least direct gap has nearly the same slope.", "Spin–orbit coupling more than halves the gap in r²SCAN+rVV10, so these values, which leave it out, may be far off."]}, "run_times": {"this_property": ["r²SCAN+rVV10 relaxation in a fixed cell, 5 runs (9 atoms, 147 k-points): from 7 s (1 step) to 11 s (4 steps) on 16 vCPUs (AMD EPYC), summing to 43 s.", "r²SCAN+rVV10 single point with band energies, 3 runs (9 atoms, 72 k-points, bands at 15 k-points): 14 to 15 s each on 4 vCPUs (AMD EPYC), summing to 44 s.", "Together these used 14 vCPU-minutes."]}}